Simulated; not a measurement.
{"formula": "PbTiO3", "space_group": "P2_1/m", "property": "Bader charges", "method": {"name": "r²SCAN+rVV10, with Bader's analysis of the density", "program": "our DFT code", "known_error": "In our tests on over 100 crystals, our DFT code's and VASP's mean charges of an element differed by 0.01 e in the median, and by about 0.3 e at most, in perchlorates, where our DFT code's match a calculation with all the electrons."}, "notes": ["A Bader charge is not an oxidation state: in a salt it's usually smaller, and in an alloy it also counts how the atoms share the space.", "Our own script averages the atoms' charges, and gives any maximum of the density on a bond between two like atoms of a non-metal or metalloid to those atoms.", "The values leave out spin–orbit coupling.", "The remaining notes are on the crystal's structure and ground state.", "The gap in r²SCAN+rVV10 is typically 20 to 30% too narrow, by our tests."], "caution": "The crystal's structure or ground state is in some doubt; see the notes after the results.", "values": {"mean_charges_e": {"Pb": 1.37, "Ti": 2.29, "O": -1.22}, "mean_basin_volumes_Å3": {"Pb": 22.5, "Ti": 7.2, "O": 13.3}}, "structure": {"cell": {"a": 3.758, "b": 5.874, "c": 6.321, "beta": 95.09}, "sites": [["Pb", "2e", 0.0807, 0.25, 0.356], ["Ti", "2e", 0.5022, 0.25, 0.9393], ["O", "2e", 0.0045, 0.25, 0.999], ["O", "4f", 0.469, 0.5114, 0.7778]], "relaxed_in": "r²SCAN+rVV10", "starting_structure": "a calculated one from the Alexandria database"}, "ground_state": {"method": "r²SCAN+rVV10", "program": "our DFT code", "energy_above_hull_meV_per_atom": 96, "magnetic_order": "none"}, "notes_on_the_results": {"notes": ["The remaining notes are on the crystal's structure and ground state.", "The crystal lies 96 meV per atom above another structure of this formula, a measured one (COD 2107521) in space group P4mm."]}, "run_times": {"this_property": ["Our DFT code, r²SCAN+rVV10 single point with Bader charges (10 atoms, 300 k-points): 7 s on 16 vCPUs (AMD EPYC)."]}}